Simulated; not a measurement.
{"formula": "Rb2CuAlP2", "space_group": "Ibam", "property": "spin–orbit splittings at the band edges", "method": {"name": "r²SCAN with spin–orbit coupling", "program": "dft", "known_error": "In our tests on 11 semiconductors with no atom heavier than tellurium, r²SCAN's split-off energies were typically 5% under the measured ones (in Carrier and Wei, arXiv:cond-mat/0403409), while its gaps are usually too narrow, and its spin splittings have had only one test against measurement (Sakano et al., arXiv:1205.3005)."}, "notes": ["The bands, and so the gap, were made self-consistent with spin–orbit coupling, with no atom moved.", "The crystal has an inversion, which with time reversal keeps every level twofold, so no band's spins are split.", "Coordinates of k are in the reciprocal axes of the conventional cell."], "caution": "The crystal's structure or ground state is in some doubt; see the notes after the results.", "structure": {"cell": {"a": 5.798, "b": 16.17, "c": 5.895}, "sites": [["Rb", "8j", 0.2311, 0.1757, 0], ["Cu", "4a", 0, 0, 0.25], ["Al", "4b", 0.5, 0, 0.25], ["P", "8j", 0.2379, 0.4178, 0]], "relaxed_in": "r²SCAN+rVV10", "starting_structure": "a calculated one from the Alexandria database"}, "values": {"r²SCAN_gap_without_the_coupling_eV": 1.0, "r²SCAN_gap_with_the_coupling_eV": 1.0, "valence_top_at": "zone-boundary point k = (0, 1, 0)", "conduction_bottom_at": "Γ", "valence_spin_splitting_meV": 0, "valence_spin_splitting_coefficient_α_eV_Å": 0, "conduction_spin_splitting_meV": 0, "conduction_spin_splitting_coefficient_α_eV_Å": 0}, "ground_state": {"method": "r²SCAN+rVV10", "program": "dft", "energy_above_hull_meV_per_atom": 58, "magnetic_order": "none"}, "notes_on_the_results": {"notes": ["Without the coupling, neither edge is a threefold level that lies clear of the other bands, so no split-off energy is given.", "The remaining notes are on the crystal's structure and ground state.", "The crystal's relaxation moved far from the starting structure.", "At its size, the gap in r²SCAN+rVV10 is typically 20 to 40% too narrow, by our tests, and can be under half the real one."]}, "run_times": {"this_property": ["r²SCAN single point, 2 runs (12 atoms): 12 s (32 k-points) and 15 s (147 k-points) on 4 vCPUs (Intel Xeon).", "r²SCAN single point with band energies, 2 runs (12 atoms, 32 k-points): 10 s (bands at 61 k-points) and 11 s (bands at 10 k-points) on 4 vCPUs.", "r²SCAN+SOC single point with band energies (12 atoms, 32 k-points, with a search for the band edges over many further k-points): 13 s on 16 vCPUs (Intel Xeon).", "Together these used 6.7 vCPU-minutes."]}}